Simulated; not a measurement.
{"series": "recombinative desorption, as the site changes (reaction: Cl* + H* → HCl(g); crystal: Si; face: (001)-2×1 with rebonded SB steps; cover of the other sites: H)", "what_changes": "the site", "about": "These values are gathered from the members' own records, and the series may have further members that aren't given here. A pair of members is compared in the methods that have both. The methods disagree on it if two put it in opposite orders, each by more than any stated margin, and it's otherwise too close to tell if one is within that margin. Signs are counted likewise. A percentage is null where the mean size is within the margin. Agreement between methods doesn't show that they're right.", "quantities": [{"quantity": "the reaction energy, in eV", "methods_and_checks": [{"for": ["at the two atoms of the upper terrace's last dimer (Si–Cl and Si–H)"], "about": "Plane-wave PAW DFT on slabs in the DFT code, with no zero-point terms. A learned potential proposed the structures, r²SCAN+rVV10 converged them, and any other method is a single point on those. This sort of step missed our check against measurements. Against 6 measured barriers to the desorption of H₂ from Si, Ge and diamond, and of HCl and HBr from Ge, with zero-point terms added and the lowest of our mechanisms for each, r²SCAN+rVV10 was off by 0.33 eV on average (15% of their mean size), and too high in 4. On the same structures the error was 0.34 eV (15%) in HSE06-D3(BJ), 0.43 eV (19%) in rev-vdW-DF2, 0.49 eV (21%) in RPBE. Of 8 differences over 0.3 eV between those cases, r²SCAN+rVV10 had the right sign in 8, and was off by 0.63 eV (39%) on average. Most of the references rest on desorption peaks with an assumed prefactor, and are uncertain by about 15%. The largest misses, on diamond, are each for one mechanism. RPBE has no dispersion term, so can put a state that dispersion binds, as it does a large adsorbed molecule, far too high. The methods' agreement is therefore also counted without it. A value “on a cluster” is a hybrid's on the slab, corrected to the named method on a cluster that is cut from it, and so isn't independent of that hybrid's."}, {"for": ["at two neighbouring rebonded atoms at a step's foot (Si–Cl and Si–H)"], "about": "Plane-wave PAW DFT on slabs in the DFT code, with no zero-point terms. A learned potential proposed the structures, r²SCAN+rVV10 converged them, and any other method is a single point on those. This sort of step missed our check against measurements. Against 6 measured barriers to the desorption of H₂ from Si, Ge and diamond, and of HCl and HBr from Ge, with zero-point terms added and the lowest of our mechanisms for each, r²SCAN+rVV10 was off by 0.33 eV on average (15% of their mean size), and too high in 4. On the same structures the error was 0.34 eV (15%) in HSE06-D3(BJ), 0.43 eV (19%) in rev-vdW-DF2, 0.49 eV (21%) in RPBE. Of 8 differences over 0.3 eV between those cases, r²SCAN+rVV10 had the right sign in 8, and was off by 0.63 eV (39%) on average. Most of the references rest on desorption peaks with an assumed prefactor, and are uncertain by about 15%. The largest misses, on diamond, are each for one mechanism. RPBE has no dispersion term, so can put a state that dispersion binds, as it does a large adsorbed molecule, far too high. The methods' agreement is therefore also counted without it."}], "members": [{"member": "at the two atoms of the upper terrace's last dimer (Si–Cl and Si–H)", "note": "Its own record lists a doubt. In one of its states a bare dimer is flat, and the methods disagree on what that costs.", "r²SCAN+rVV10": 2.94, "HSE06-D3(BJ)": 2.9, "rev-vdW-DF2": 2.74, "RPBE": 2.5}, {"member": "at two neighbouring rebonded atoms at a step's foot (Si–Cl and Si–H)", "r²SCAN+rVV10": 3.18, "HSE06-D3(BJ)": 3.17, "rev-vdW-DF2": 3.11, "RPBE": 2.77, "ωB97M-V": 3.53}], "agreement": {"margin": 0.03, "all methods but RPBE": {"on_each_member's_sign": {"agree": 2, "disagree": 0}, "on_each_pair's_order": {"agree": 1, "disagree": 0}}, "all methods": {"on_each_member's_sign": {"agree": 2, "disagree": 0}, "on_each_pair's_order": {"agree": 1, "disagree": 0}}, "HSE06-D3(BJ) against r²SCAN+rVV10": {"on_each_member's_sign": {"agree": 2, "disagree": 0}, "on_each_pair's_order": {"agree": 1, "disagree": 0}, "mean_difference": -0.025, "mean_absolute_difference_as_percent_of_the_mean_size": 0.8, "mean_absolute_difference_in_changes_between_members_as_percent_of_their_mean_size": 12.5}, "rev-vdW-DF2 against r²SCAN+rVV10": {"on_each_member's_sign": {"agree": 2, "disagree": 0}, "on_each_pair's_order": {"agree": 1, "disagree": 0}, "mean_difference": -0.135, "mean_absolute_difference_as_percent_of_the_mean_size": 4.4, "mean_absolute_difference_in_changes_between_members_as_percent_of_their_mean_size": 54.2}, "RPBE against r²SCAN+rVV10": {"on_each_member's_sign": {"agree": 2, "disagree": 0}, "on_each_pair's_order": {"agree": 1, "disagree": 0}, "mean_difference": -0.425, "mean_absolute_difference_as_percent_of_the_mean_size": 13.9, "mean_absolute_difference_in_changes_between_members_as_percent_of_their_mean_size": 12.5}}}]}